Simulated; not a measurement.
{"property": "capture of carriers at a defect's level", "host": "β-Ga₂O₃", "formula": "Ga2O3", "space_group": "C2/m", "defect": "Ti on a site of Ga next to an interstitial O", "symbol": "Ti_Ga–O_i", "level": "(+2/+1)", "lies_on": "site 2 of Ga's 2 kinds (6 O at a mean 2.00 Å in the crystal)", "method": "Every value is calculated by DFT, and not measured, in our plane-wave PAW DFT code. Each is under its method's name: the screened hybrid HSE06; DD-r²SCAN, which is r²SCAN with a share of 1/ε∞ = 0.265 of unscreened exact exchange; the middle-range hybrid HISS; or plain r²SCAN, whose gap is too narrow. The cell has 170 sites, on r²SCAN's lattice, with one mean-value k-point and smooth cutoffs centred on 510 eV (HSE06 and HISS) and 540 eV (DD-r²SCAN and r²SCAN). Each charge's start came from a search of many sites, shapes and spins in r²SCAN and HSE06, on an earlier build. HSE06 relaxed those starts. To find two states that a downhill path joins, one charge's structure is then given the other charge and relaxed. Each method relaxed both states at those spins, and followed each along the line through the minima, with closed shells kept unpolarised. Lower electronic states were searched for at both minima's structures, and not at the other points. The points take a looser SCF tolerance than the default, which moved a test's energy by under 0.2 meV. Where the carrier leaves its orbital on the defect, the difference of the two curves is extended as a straight line. Levels have Kumagai and Oba's correction (Phys. Rev. B 89, 195205), and count from that method's own band edges. The ions beyond the cell are added, as a second vibration that a point charge displaces, to the relaxation energies, Huang–Rhys factors, light, barriers and cross-sections. Cross-sections follow Alkauskas, Yan and Van de Walle (Phys. Rev. B 90, 075202), on each method's anharmonic curves. All take HSE06's electron–phonon coupling with the bands within 26 meV of the edge, uncorrected for the cell's charge, and a point charge's Sommerfeld factor at HSE06's harmonic mean mass. That analysis is by our own code. There is no spin–orbit coupling, dispersion term, vibrational entropy or narrowing of the gap by vibrations.", "lab_check": {"result": "This kind missed most of the marks that were set before it was compared with measurements. Only its levels passed. The figures are HSE06's, mostly for Si, Ge and GaN, and no gate oxide or silicon nitride was checked.", "levels": "Passed in HSE06 and DD-r²SCAN, and missed in the other two. 55 of 57 were found, and missed by 0.13 eV on average (10% of the gap), and by up to 0.67. DD-r²SCAN's missed by 0.13, HISS's by 0.18 and r²SCAN's by 0.28. Differences within a host missed by 0.14 eV, which is 90% of their mean size, though those over 0.2 eV had the right sign in 93% of pairs. The only three in oxides (Ga₂O₃ and ZnO) were all about 0.4 eV too shallow (34 to 71% of their depth). HSE06's gaps of GaN and AlN are 8% too narrow, and the other hybrids' 5 to 16% too wide. Oxides' gaps may be further off.", "relaxation_energies": "Missed. 20 were too large by 0.17 eV on average (53% of the measured mean), as an offset and not a factor, and the other hybrids' were larger still. In GaN about 0.07 eV of that comes from how the measured ones are defined. Changes within a host were good to 28%, and those over 0.1 eV had the right sign in 96% of pairs. Ten phonon energies were 37% too low, largely as they leave out the ions beyond the cell.", "light": "Missed. All 16 energies were too low, by 0.45 eV on average (17%; DD-r²SCAN's missed by 12% and HISS's by 11%) and by up to 1.3 in ZnO, though changes over 0.2 eV within a host all had the right sign. Ten widths in GaN were within 11% on average, but their order was unreliable.", "cross_sections": "Missed badly. 30 of 44 got a value. The 16 that release under three times their relaxation energy were off by a median factor of 10, and by up to 10⁵. The other 14 were off by a median factor of about 6,000, and by up to 10¹⁰ or more, nearly all too low, as were all 7 at attractive centres.", "barriers": "Missed. The cross-sections' own had a value for only 11, which missed by 0.02 eV on average, or as much as their size. Of the 16 classical barriers on the curves, 8 were under 0.1 eV, and the rest were 0.12 to 2.3 eV. So a high barrier or a small cross-section here doesn't show that the real capture is slow."}, "known_error": "A random sample, of 69 levels of 25 defects, was repeated in HSE06 in a cell about twice as large, at one k-point. In gaps over 2 eV the levels moved by 0.3% of the gap on average, the relaxation energies by 1.5% of their mean and the barriers by 5% of theirs. In narrower gaps those were 1.3%, 7% and 27%, the last mostly in a few cases. Cross-sections typically moved under twofold, but at worst by over 10⁵ (in Ge). By the later, fuller set of those repeats, about one in nine distances between the minima, and one in seven Huang–Rhys factors, moved by 10% or more. Searching 26 crossings in all coordinates changed their barriers by about 20% of their mean, and lowered 5 by over 0.1 eV. In a small cell, VASP's HSE06 repeated 172 sums of the two relaxation energies to 0.3% of their mean in the wider gaps, and to 0.5% in the narrower. In one more it ended in another electronic state, and was 55% higher. A barrier that rests on an extended curve is rough. Searching 61 defects again, with three times the random moves, found a lower state at 7 of their 183 stable charges (4%).", "definitions": "Q is the mass-weighted distance along the straight line from the higher charge's minimum (x = 0) to the lower's (x = 1). A charge's relaxation energy is its energy at the other's structure above its own minimum. Its phonon energy is from the cell's curvature along Q about that minimum, and its Huang–Rhys factor counts the phonons in its relaxation. A barrier on the curves is the least classical energy at which the two states meet, with the carrier at its band's edge. Tunnelling or a crossing off the line can make a real activation energy far lower, and a repulsive centre's field adds to it. Marcus's is (released − λ)²/4λ, for the mean relaxation energy λ, where the two are within twofold. A capture is inverted if it releases more than the final charge's relaxation energy. Light's energies are vertical ones, between the level and that band's edge. They're given where they lie in the gap and both charges keep the carrier on the defect, and don't show that it glows. A width is at half height, for a Gaussian. It takes one vibration along the line for all those in the cell, and so is narrower than they would give wherever soft and stiff ones both take part. A cross-section is for direct capture by many phonons alone, into one final structure, and is the coefficient over √(3kT/m), with the density-of-states mass. It leaves out capture through excited or hydrogen-like states, other vibrations, Auger capture and light, so a real one can be far larger. The carrier is taken to be in its band, though many oxides trap holes by themselves. A host's atom between the sites, with an empty site beside it, has sometimes just swung aside by about 1 Å, with its bonds whole. A small v is a vacancy.", "notes_with_values_in_HSE06_unless_they_name_another_method": ["In this host HSE06 traps a hole with no defect, about 0.24 eV from its band's edge. So a defect binds one only by as much as its level is deeper than that.", "Some of these results are doubtful; see the notes after them."], "band_gap_eV": {"HSE06": 4.21, "DD-r²SCAN": 5.54, "HISS": 5.39, "r²SCAN": 3.02}, "level_above_valence_band_eV": {"HSE06": 0.95, "DD-r²SCAN": 1.65, "HISS": 1.56, "r²SCAN": 0.12}, "distance_between_the_minima_u½Å": {"HSE06": 3.55, "DD-r²SCAN": 3.64, "HISS": 3.67, "r²SCAN": 3.24}, "longest_move_of_an_atom_Å": {"HSE06": 0.28, "DD-r²SCAN": 0.3, "HISS": 0.3, "r²SCAN": 0.24}, "part_of_each_relaxation_energy_from_ions_beyond_the_cell_eV": 0.3, "states": [{"charge": 2, "net_spin_μB": 1, "structure_in_HSE06": "One O lies between the sites, with 1 O at 1.31 Å and 1 Ti at 2.45 Å. One Ti lies on a 6-fold site of Ga, with 7 O at 1.88 to 2.45 Å. Those two atoms are 2.45 Å apart.", "relaxation_is_a_rough_one_from_an_extended_curve_in": "r²SCAN", "relaxation_energy_eV": {"HSE06": 1.41, "DD-r²SCAN": 1.62, "HISS": 1.71, "r²SCAN": 1.13}, "phonon_energy_meV": {"HSE06": 29, "DD-r²SCAN": 30, "HISS": 30, "r²SCAN": 27}, "Huang_Rhys_factor": {"HSE06": 42.0, "DD-r²SCAN": 48.0, "HISS": 50.0, "r²SCAN": 35.0}}, {"charge": 1, "net_spin_μB": 0, "structure_in_HSE06": "One O lies between the sites, with 1 O at 1.42 Å, 2 Ga at 2.15 Å and 1 Ti at 2.38 Å. One Ti lies on a 6-fold site of Ga, with 7 O at 1.86 to 2.38 Å. Those two atoms are 2.38 Å apart.", "relaxation_energy_eV": {"HSE06": 1.73, "DD-r²SCAN": 1.86, "HISS": 1.92, "r²SCAN": 1.45}, "phonon_energy_meV": {"HSE06": 33, "DD-r²SCAN": 34, "HISS": 34, "r²SCAN": 32}, "Huang_Rhys_factor": {"HSE06": 47.0, "DD-r²SCAN": 50.0, "HISS": 51.0, "r²SCAN": 39.0}}], "electron_capture": {"reaction": "Ti_Ga–O_i(+2) + e⁻ → Ti_Ga–O_i(+1)", "centre": "attractive", "energy_released_eV": {"HSE06": 3.26, "DD-r²SCAN": 3.89, "HISS": 3.83, "r²SCAN": 2.9}, "Marcus's_barrier_eV": {"HSE06": 0.46, "DD-r²SCAN": 0.67, "HISS": 0.56, "r²SCAN": 0.51}, "emitted_light_eV": {"HSE06": 1.53, "DD-r²SCAN": 2.03, "HISS": 1.92, "r²SCAN": 1.46}, "its_width_at_0_K_eV": {"HSE06": 0.6, "DD-r²SCAN": 0.62, "HISS": 0.63, "r²SCAN": 0.57}, "absorbed_light_that_frees_the_carrier_eV": {"DD-r²SCAN": 5.5}, "doubts_on_the_cross_section": "The coupling along the line is very weak, as it is where symmetry forbids it, so other vibrations, or a band just past the edge, may carry the capture. With the coupling at Ti_Ga–O_i(+2) instead, HSE06 gives 4.7e-23 cm². An attractive centre often captures much faster through its hydrogen-like states.", "direct_multiphonon_cross_section_at_300_K_cm²": {"HSE06": 3.3e-21, "DD-r²SCAN": 6.9e-24, "HISS": 5.2e-23, "r²SCAN": 3.4e-21}, "its_range_among_the_hybrids_in_decades": 2.7, "in_HSE06": {"coupling_eV_per_u½Å": 0.0005, "coupling_taken_at": "Ti_Ga–O_i(+1)", "Sommerfeld_factor_at_300_K": 15.0, "coefficient_at_300_K_cm³_per_s": 7.3e-14, "cross_section_cm²": {"150 K": 4.2e-22, "450 K": 1.8e-20}, "its_activation_energy_near_300_K_eV": 0.1}}, "hole_capture": {"reaction": "Ti_Ga–O_i(+1) + h⁺ → Ti_Ga–O_i(+2)", "centre": "repulsive", "energy_released_eV": {"HSE06": 0.95, "DD-r²SCAN": 1.65, "HISS": 1.56, "r²SCAN": 0.12}, "barrier_rests_on_an_extended_curve_in": "r²SCAN", "barrier_on_the_curves_eV": {"HSE06": 0.05, "DD-r²SCAN": 0.0, "HISS": 0.0}, "Marcus's_barrier_eV": {"HSE06": 0.06, "DD-r²SCAN": 0.0, "HISS": 0.01, "r²SCAN": 0.27}, "absorbed_light_that_frees_the_carrier_eV": {"HSE06": 2.67, "DD-r²SCAN": 3.51, "HISS": 3.47, "r²SCAN": 1.56}, "doubts_on_the_cross_section": "A point charge overstates the repulsion of so heavy or weakly screened a carrier.", "direct_multiphonon_cross_section_at_300_K_cm²": {"HSE06": 8.4e-22, "DD-r²SCAN": 6.1e-21, "HISS": 4.7e-21, "r²SCAN": "under 1e-24"}, "its_range_among_the_hybrids_in_decades": 0.9, "in_HSE06": {"coupling_eV_per_u½Å": 0.0028, "coupling_taken_at": "Ti_Ga–O_i(+2)", "Sommerfeld_factor_at_300_K": 1.4e-05, "coefficient_at_300_K_cm³_per_s": 5e-15, "cross_section_cm²": {"150 K": 1.7e-23, "450 K": 5.3e-21}, "its_activation_energy_near_300_K_eV": 0.13}}, "agreement_between_methods": {"the_level_lies": {"in the gap's lower half": "HSE06, DD-r²SCAN, HISS and r²SCAN"}, "the_lower_barrier_on_the_curves_is": {"the hole's": "HSE06, DD-r²SCAN, HISS and r²SCAN"}, "the_electron's_capture_is": {"inverted": "HSE06, DD-r²SCAN, HISS and r²SCAN"}, "the_hole's_capture_is": {"not inverted": "HSE06, HISS and r²SCAN", "inverted": "DD-r²SCAN"}, "range_of_λ_among_the_hybrids_as_percent_of_its_mean": 15}, "atoms_in_HSE06": {"orbital_that_takes_the_carrier": "By Löwdin's projections at x = 0.5 and one k-point, which can make like atoms differ, it has 54% on O1 (mostly p), 19% on O2 (mostly p), 7% on O4 (mostly p) and 6% on O3 (mostly p), and 1% on the half of the atoms that is furthest from the defect.", "bonds_and_near_distances_that_change_most_Å_from_+2_to_+1": ["Ga2–O1 2.483 → 2.155", "Ga1–O1 2.481 → 2.155", "Ga5–O2 2.292 → 2.138", "O2–Ga4 2.295 → 2.142", "O2–O1 1.311 → 1.424", "O7–Ti1 2.126 → 2.207"], "columns": "atom | place at x = 0, in Å from the defect's middle | move to x = 1, in Å | moments at x = 0 and 1, in μB | Bader charges likewise", "nearest_atoms": ["O1 | -0.77 0.00 0.96 | 0.22 0.00 0.17 | 0.58 0.00 | -0.29 -0.69", "Ti1 | 0.77 0.00 -0.96 | -0.04 0.00 0.07 | 0.00 0.00 | 2.46 2.43", "O2 | -2.06 0.00 1.12 | 0.11 0.00 0.17 | 0.26 0.00 | -0.56 -0.76", "O3 | 0.64 -1.57 0.07 | 0.07 -0.06 -0.07 | 0.05 0.00 | -1.24 -1.25", "O4 | 0.64 1.57 0.07 | 0.07 0.06 -0.07 | 0.05 0.00 | -1.25 -1.25", "O5 | 2.67 0.01 -0.76 | 0.01 0.00 -0.01 | 0.00 0.00 | -1.29 -1.30", "O6 | -1.10 0.00 -1.75 | 0.01 0.01 0.07 | 0.00 0.00 | -1.33 -1.33", "O7 | 0.95 -1.48 -2.47 | -0.01 -0.01 -0.03 | 0.00 0.00 | -1.34 -1.34", "O8 | 0.95 1.48 -2.47 | -0.01 0.02 -0.02 | 0.00 0.00 | -1.34 -1.34", "Ga1 | 0.91 -1.54 1.95 | -0.11 0.04 -0.05 | 0.00 0.00 | 2.00 2.01", "Ga2 | 0.91 1.54 1.94 | -0.11 -0.05 -0.05 | 0.00 0.00 | 2.00 2.01", "Ga3 | -2.67 0.00 -0.81 | 0.10 0.00 0.23 | 0.00 0.00 | 1.98 1.98", "Ga4 | -2.41 -1.65 2.67 | 0.03 0.04 -0.04 | 0.01 0.00 | 2.04 2.04", "Ga5 | -2.42 1.66 2.67 | 0.04 -0.04 -0.04 | 0.01 0.00 | 2.04 2.04"]}, "curves_in_HSE06": {"columns": "x | Q in u½Å | the cell's energy in eV above its own minimum, of Ti_Ga–O_i(+2) | of Ti_Ga–O_i(+1). Brackets mark a point that the curve leaves out, as one charge's electrons are changing their state there or before it, and a dash one that wasn't obtained.", "points": ["-1.40 | -4.99 | 2.611 | (6.900)", "-1.04 | -3.69 | 1.407 | (5.300)", "-0.69 | -2.44 | 0.605 | 3.774", "-0.34 | -1.20 | 0.145 | 2.462", "0.00 | 0.00 | 0.000 | 1.429", "0.25 | 0.89 | 0.077 | 0.829", "0.50 | 1.78 | 0.303 | 0.381", "0.75 | 2.66 | 0.662 | 0.099", "1.00 | 3.55 | 1.110 | 0.000", "1.30 | 4.62 | (1.459) | 0.155", "1.59 | 5.63 | – | 0.618", "1.87 | 6.63 | – | 1.418", "2.15 | 7.64 | – | 2.618"]}, "host_crystal": {"primitive_cell_Å": ["0.0000 3.0398 0.0000", "-1.3888 0.0000 5.6410", "6.1283 -1.5199 0.0022"], "supercell_matrix": [[-2, -2, -1], [-4, 1, 0], [1, -1, -2]], "nearest_image_Å": 12.6, "means_over_directions_in_r²SCAN": {"optical_permittivity": 3.78, "static_permittivity": 11.0, "mean_longitudinal_optical_phonon_meV": 80}, "masses_of_one_band_and_valley_in_HSE06": {"electron": {"density_of_states": 0.27, "harmonic_mean": 0.27}, "hole": {"density_of_states": 3.7, "harmonic_mean": 3.6}}}, "notes_on_the_results": {"notes_with_values_in_HSE06_unless_they_name_another_method": ["This Ti_Ga–O_i(+1) lies 0.22 eV above the lowest that was found at that charge, and so is metastable. The level between the two charges' lowest states is at 0.72 eV from the valence band's edge.", "In the search for starts this pair at +2 lay above its separated parts at every Fermi level, so there it isn't bound, and would last only while they can't move."]}, "run_times": ["HSE06 relaxation and search for lower electronic states in our DFT code, 4 runs (171 atoms): 24 to 51 s each on one H100.", "HSE06 in our DFT code: both charges' relaxations, the points of both curves, and the searches for lower electronic states (171 atoms): 187 s on one H100.", "HSE06 relaxation of the perfect supercell, and band edges in the primitive cell, in our DFT code (170 atoms): 19 s on one H200.", "HSE06 electron–phonon couplings with the band edges in our DFT code (171 atoms): 164 s on one H100.", "DD-r²SCAN in our DFT code: both charges' relaxations, the points of both curves, and the searches for lower electronic states (171 atoms): 331 s on one H100.", "DD-r²SCAN relaxation of the perfect supercell, and band edges in the primitive cell, in our DFT code (170 atoms): 17 s on one H200.", "HISS in our DFT code: both charges' relaxations, the points of both curves, and the searches for lower electronic states (171 atoms): 272 s on one H100.", "HISS relaxation of the perfect supercell, and band edges in the primitive cell, in our DFT code (170 atoms): 51 s on one H200.", "r²SCAN in our DFT code: both charges' relaxations, the points of both curves, and the searches for lower electronic states (171 atoms): 1,149 s on 32 vCPUs (AMD EPYC 9755).", "r²SCAN relaxation of the perfect supercell, and band edges in the primitive cell, in our DFT code (170 atoms): 20 s on 32 vCPUs (AMD EPYC)."]}